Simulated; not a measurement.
{"formula": "BaSbO(BO3)", "space_group": "Pnma", "property": "point defect", "of": {"defect": "F on O's site", "site": ["O", "4c", 0.4132, 0.25, 0.5802]}, "method": {"name": "HSE06 supercell at one k-point, with the atoms held where r²SCAN left them after a search in PBEsol, and corrected for its size", "program": "VASP 6.6.1, with our DFT code for the band gap and the permittivities, and pydefect 0.10.1 for the correction"}, "notes": ["Only the nearest neighbours are listed, so longer bonds may be left out.", "The remaining notes are on the crystal's structure and ground state.", "The gap in r²SCAN is typically 20 to 30% too narrow, by our tests."], "caution": "Some of these results are doubtful; see the notes after them.", "structure": {"cell": {"a": 8.662, "b": 5.076, "c": 9.824}, "sites": [["Ba", "4c", 0.0063, 0.25, 0.1883], ["Sb", "4c", 0.1964, 0.25, 0.5523], ["B", "4c", 0.298, 0.25, 0.9511], ["O", "4c", 0.3036, 0.25, 0.0908], ["O", "4c", 0.4132, 0.25, 0.5802], ["O", "8d", 0.2061, 0.5101, 0.3856]], "relaxed_in": "r²SCAN", "starting_structure": "a guess, made by putting other elements into another crystal's structure, and relaxing or resizing it with learned potentials"}, "values": {"host_band_gap_eV": 4.83, "stable_charges": [1, -1], "transition_levels": [{"charges": "+1/-1", "above_valence_band_eV": 3.18, "below_conduction_band_eV": 1.66}]}, "ground_state": {"method": "r²SCAN", "program": "our DFT code", "energy_above_hull_meV_per_atom": 0, "magnetic_order": "none"}, "notes_on_the_results": {"notes": ["Charges from +1 to −1 were calculated, in a supercell of 56 atoms whose images lie 10.0 Å apart. There, at one mean-value k-point, away from Γ, VASP relaxed 13 defect structures with PBEsol, and then, with r²SCAN, the best at each charge that the defect held. A relaxation stops, often at its first step in the second functional, once it is predicted to gain under 4 meV more in the first or 8 meV in the second, and that gain is counted. One that runs out of steps may have up to 50 meV left. The size correction (after Kumagai and Oba) uses a static permittivity of 7 to over 200 by axis. Of three sites it is on the one that is lowest at a charge of +1, by 0.67 and 0.72 eV in PBEsol. Its other charges were started only there, and on another site its levels may differ.", "VASP then ran HSE06 on three of the defect's structures and on the perfect cell, with the atoms held. Those are the states that were stable in r²SCAN or might become so, and the hybrid hasn't tested any other charge. The valence-band top is the perfect cell's highest level, moved by r²SCAN's step from its k-point to the true top, and the gap of 4.8 eV is HSE06's by our DFT code. These values leave out spin–orbit coupling, which narrows the ground state's gap by 0.02 eV.", "As the Fermi level rises through the gap, the defect's charge goes from +1 to −1. (+1/−1) lies 3.18 eV above the valence-band top and 1.66 eV below the conduction-band bottom. It takes more than one electron at once (negative U), and there the charge 0 lies 0.24 eV higher.", "Counting from the valence-band top, the study from r²SCAN's energies, in the same gap, has (+1/−1) at 3.14 eV.", "At a charge of +1, it has 1 Sb at 1.99 Å and 1 Ba at 2.89 Å, where O had 1 Sb at 1.90 Å and 1 Ba at 2.76 Å. At a charge of −1, it has 1 B at 1.59 Å and 1 Ba at 2.81 Å, where O had 1 Sb at 1.90 Å and 1 Ba at 2.76 Å (of which 1 Sb is now 3.42 Å away), and lies 1.5 Å off the site.", "HSE06 often makes so wide a gap too narrow, by a few tenths of an eV or, in the widest, by over 2 eV, so levels may lie further from one edge or both than is given, and one just inside the true gap may be missed."], "on_the_method": {"known_error": "Twenty donors' levels were 0.13 eV from measured ones on average, but the eight deeper than 0.1 eV were 0.3 off and the worst 1.2."}}, "run_times": {"this_property": ["Our DFT code, r²SCAN single point (28 atoms, 24 k-points): 21 s on 4 vCPUs (Intel Xeon).", "Our DFT code, HSE06 single point with band energies (28 atoms, 18 k-points, bands at 3 k-points): 99 s on 16 vCPUs (Intel Xeon).", "Our DFT code, r²SCAN single point with band energies (28 atoms, 54 k-points, bands at 4 k-points): 33 s on 4 vCPUs (Intel Xeon).", "Our DFT code, r²SCAN DFPT Γ-point phonons, permittivity and Born charges with their ground state (28 atoms, 24 k-points, further k-points of its own for the field's response): 96 s on 16 vCPUs (Intel Xeon).", "pydefect, finite-size charge corrections, 14 runs: 3 to 6 s each on 4 vCPUs, summing to 57 s.", "Its runs, timed or not, include those on the perfect crystal, and the semilocal search for the defect's structures."]}}